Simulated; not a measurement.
{"formula": "LaAu9Zn3", "space_group": "C2/m", "property": "Bader charges", "method": {"name": "r²SCAN, with Bader's analysis of the density", "program": "our DFT code", "known_error": "In our tests on over 100 crystals, our DFT code's and VASP's mean charges of an element differed by 0.01 e in the median, and by about 0.3 e at most, in perchlorates, where our DFT code's match a calculation with all the electrons."}, "notes": ["Sites are numbered by element in the order of the structure's list, and are given only where an element's atoms differ by 0.05 e or more.", "A Bader charge is not an oxidation state: in a salt it's usually smaller, and in an alloy it also counts how the atoms share the space.", "Our own script averages the atoms' charges, and gives any maximum of the density on a bond between two like atoms of a non-metal or metalloid to those atoms.", "Electrons between the atoms, as in an electride, count as an atom's unless the density has a maximum there.", "The values leave out spin–orbit coupling."], "structure": {"cell": {"a": 5.346, "b": 13.407, "c": 6.94, "beta": 108.33}, "sites": [["La", "2a", 0, 0, 0], ["Au", "2c", 0, 0, 0.5], ["Au", "8j", 0.0793, 0.3907, 0.215], ["Au", "8j", 0.1358, 0.178, 0.3315], ["Zn", "2d", 0, 0.5, 0.5], ["Zn", "4e", 0.25, 0.25, 0]], "relaxed_in": "r²SCAN", "starting_structure": "a calculated one from the Alexandria database"}, "values": {"mean_charges_e": {"La": 1.78, "Au": -0.39, "Zn": 0.57}, "charges_of_unlike_sites_e": {"Au1": -0.32, "Au2": -0.44, "Au3": -0.35, "Zn1": 0.61, "Zn2": 0.55}, "mean_basin_volumes_Å3": {"La": 20.5, "Au": 20.1, "Zn": 11.5}}, "ground_state": {"method": "r²SCAN", "program": "our DFT code", "energy_above_hull_meV_per_atom": 0, "magnetic_order": "none"}, "run_times": {"this_property": ["Our DFT code, r²SCAN single point with Bader charges (13 atoms, 420 k-points): 24 s on 16 vCPUs (AMD EPYC)."]}}